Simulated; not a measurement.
{"formula": "CrO2F2", "space_group": "P2_1/c", "property": "shifts of the vibrations at Γ with pressure", "method": {"name": "harmonic modes at Γ, from force constants by displacements in r²SCAN+rVV10, in cells with 2% less and more volume, with the shape and atoms relaxed", "program": "The DFT code, with our own scripts for the modes and their slopes", "known_error": "In our tests on 14 insulators without moments, half of 62 measured slopes, all under 10 cm⁻¹ per GPa, were met within 0.4, and nine in ten within 1.1."}, "notes": ["A Grüneisen parameter is −d ln ν/d ln V, and a slope is that times the frequency over the bulk modulus, both at zero pressure and 0 K.", "In our tests, two codes' Grüneisen parameters differed by up to 0.15 for lines above 170 cm⁻¹, and mostly by up to 0.4 for those from 90 to 150, and none under 90 was compared. For a line near 90 cm⁻¹ that pressure softens fast, they were −5.9 and −4.4.", "Polar modes are taken at their transverse frequencies.", "The cell's angles change too, so the axes' changes needn't add up to the volume's.", "The remaining notes are on the crystal's structure and ground state.", "In a chromate or an alkali metal's vanadate, the gap in r²SCAN+rVV10 can be too wide, as four were by 15 to 23% in our tests."], "caution": "The crystal's structure or ground state is in some doubt; see the notes after the results.", "values": {"highest_mode_slope_cm-1_per_GPa": 0.6, "highest_mode_gruneisen_parameter": 0.01, "least_gruneisen_parameter_of_modes_from_50_cm-1": -0.24, "modes": [{"frequency_cm-1": 54, "symmetry": "Ag", "allowed_in": "Raman", "gruneisen_parameter": 3.3, "slope_cm-1_per_GPa": 9.2, "kinetic_energy_and_motion": "O 49%, Cr 29%, F 22%; shifts CrO₂ groups"}, {"frequency_cm-1": 73, "symmetry": "Bg", "allowed_in": "Raman", "gruneisen_parameter": 3.8, "slope_cm-1_per_GPa": 14.2, "kinetic_energy_and_motion": "O 43%, F 32%, Cr 25%; shifts CrO₂ groups"}, {"frequency_cm-1": 81, "symmetry": "Bu", "allowed_in": "infrared", "gruneisen_parameter": 2.8, "slope_cm-1_per_GPa": 11.9, "kinetic_energy_and_motion": "Cr 46%, O 32%, F 21%; shifts CrO₂ groups"}, {"frequency_cm-1": 86, "symmetry": "Bg", "allowed_in": "Raman", "gruneisen_parameter": 3.2, "slope_cm-1_per_GPa": 14.2, "kinetic_energy_and_motion": "Cr 52%, O 33%, F 16%; shifts CrO₂ groups"}, {"frequency_cm-1": 91, "symmetry": "Au", "allowed_in": "infrared", "gruneisen_parameter": 2.5, "slope_cm-1_per_GPa": 11.8, "kinetic_energy_and_motion": "O 41%, Cr 35%, F 24%; shifts CrO₂ groups"}, {"frequency_cm-1": 97, "symmetry": "Ag", "allowed_in": "Raman", "gruneisen_parameter": 2.5, "slope_cm-1_per_GPa": 12.3, "kinetic_energy_and_motion": "F 56%, O 36%"}, {"frequency_cm-1": 105, "symmetry": "Ag", "allowed_in": "Raman", "gruneisen_parameter": 3.6, "slope_cm-1_per_GPa": 19.3, "kinetic_energy_and_motion": "F 38%, O 38%, Cr 24%"}, {"frequency_cm-1": 111, "symmetry": "Au", "allowed_in": "infrared", "gruneisen_parameter": 2.3, "slope_cm-1_per_GPa": 13.0, "kinetic_energy_and_motion": "O 41%, Cr 35%, F 24%; shifts CrO₂ groups"}, {"frequency_cm-1": 131, "symmetry": "Bu", "allowed_in": "infrared", "gruneisen_parameter": 1.6, "slope_cm-1_per_GPa": 11.0, "kinetic_energy_and_motion": "O 70%, F 29%; turns CrO₂ groups"}, {"frequency_cm-1": 133, "symmetry": "Ag", "allowed_in": "Raman", "gruneisen_parameter": 3.1, "slope_cm-1_per_GPa": 21.1, "kinetic_energy_and_motion": "Cr 37%, O 37%, F 26%; shifts CrO₂ groups"}, {"frequency_cm-1": 135, "symmetry": "Bg", "allowed_in": "Raman", "gruneisen_parameter": 2.5, "slope_cm-1_per_GPa": 17.5, "kinetic_energy_and_motion": "O 63%, F 19%, Cr 18%"}, {"frequency_cm-1": 137, "symmetry": "Au", "allowed_in": "infrared", "gruneisen_parameter": 2.3, "slope_cm-1_per_GPa": 16.4, "kinetic_energy_and_motion": "F 57%, O 37%"}, {"frequency_cm-1": 160, "symmetry": "Bg", "allowed_in": "Raman", "gruneisen_parameter": 1.2, "slope_cm-1_per_GPa": 10.0, "kinetic_energy_and_motion": "O 48%, F 28%, Cr 25%"}, {"frequency_cm-1": 162, "symmetry": "Au", "allowed_in": "infrared", "gruneisen_parameter": 1.6, "slope_cm-1_per_GPa": 13.1, "kinetic_energy_and_motion": "O 61%, F 32%; turns CrO₂ groups"}, {"frequency_cm-1": 176, "symmetry": "Bg", "allowed_in": "Raman", "gruneisen_parameter": 1.46, "slope_cm-1_per_GPa": 13.3, "kinetic_energy_and_motion": "F 49%, O 43%"}, {"frequency_cm-1": 177, "symmetry": "Bu", "allowed_in": "infrared", "gruneisen_parameter": 1.36, "slope_cm-1_per_GPa": 12.4, "kinetic_energy_and_motion": "F 49%, O 46%"}, {"frequency_cm-1": 182, "symmetry": "Ag", "allowed_in": "Raman", "gruneisen_parameter": 1.46, "slope_cm-1_per_GPa": 13.7, "kinetic_energy_and_motion": "O 55%, Cr 26%, F 19%"}, {"frequency_cm-1": 201, "symmetry": "Au", "allowed_in": "infrared", "gruneisen_parameter": 1.18, "slope_cm-1_per_GPa": 12.3, "kinetic_energy_and_motion": "F 74%, O 16%"}, {"frequency_cm-1": 211, "symmetry": "Bu", "allowed_in": "infrared", "gruneisen_parameter": 1.16, "slope_cm-1_per_GPa": 12.6, "kinetic_energy_and_motion": "F 53%, O 42%"}, {"frequency_cm-1": 236, "symmetry": "Ag", "allowed_in": "Raman", "gruneisen_parameter": 0.8, "slope_cm-1_per_GPa": 9.7, "kinetic_energy_and_motion": "F 58%, O 27%, Cr 15%"}, {"frequency_cm-1": 236, "symmetry": "Bg", "allowed_in": "Raman", "gruneisen_parameter": 0.46, "slope_cm-1_per_GPa": 5.6, "kinetic_energy_and_motion": "F 70%, Cr 24%"}, {"frequency_cm-1": 249, "symmetry": "Ag", "allowed_in": "Raman", "gruneisen_parameter": 0.44, "slope_cm-1_per_GPa": 5.7, "kinetic_energy_and_motion": "F 68%, Cr 18%"}, {"frequency_cm-1": 260, "symmetry": "Au", "allowed_in": "infrared", "gruneisen_parameter": 0.5, "slope_cm-1_per_GPa": 6.7, "kinetic_energy_and_motion": "F 66%, O 25%"}, {"frequency_cm-1": 260, "symmetry": "Bg", "allowed_in": "Raman", "gruneisen_parameter": 0.34, "slope_cm-1_per_GPa": 4.6, "kinetic_energy_and_motion": "O 52%, F 40%"}, {"frequency_cm-1": 286, "symmetry": "Au", "allowed_in": "infrared", "gruneisen_parameter": 0.24, "slope_cm-1_per_GPa": 3.5, "kinetic_energy_and_motion": "F 53%, O 27%, Cr 20%"}, {"frequency_cm-1": 288, "symmetry": "Bu", "allowed_in": "infrared", "gruneisen_parameter": 0.58, "slope_cm-1_per_GPa": 8.7, "kinetic_energy_and_motion": "F 54%, O 33%"}, {"frequency_cm-1": 294, "symmetry": "Ag", "allowed_in": "Raman", "gruneisen_parameter": 0.15, "slope_cm-1_per_GPa": 2.3, "kinetic_energy_and_motion": "O 51%, F 47%"}, {"frequency_cm-1": 317, "symmetry": "Au", "allowed_in": "infrared", "gruneisen_parameter": 0.37, "slope_cm-1_per_GPa": 6.0, "kinetic_energy_and_motion": "F 50%, O 47%"}, {"frequency_cm-1": 323, "symmetry": "Bu", "allowed_in": "infrared", "gruneisen_parameter": 0.43, "slope_cm-1_per_GPa": 7.1, "kinetic_energy_and_motion": "F 69%, O 22%"}, {"frequency_cm-1": 350, "symmetry": "Bg", "allowed_in": "Raman", "gruneisen_parameter": 0.4, "slope_cm-1_per_GPa": 7.2, "kinetic_energy_and_motion": "F 69%, O 24%"}, {"frequency_cm-1": 350, "symmetry": "Bu", "allowed_in": "infrared", "gruneisen_parameter": 0.23, "slope_cm-1_per_GPa": 4.2, "kinetic_energy_and_motion": "F 50%, O 42%"}, {"frequency_cm-1": 357, "symmetry": "Ag", "allowed_in": "Raman", "gruneisen_parameter": 0.06, "slope_cm-1_per_GPa": 1.2, "kinetic_energy_and_motion": "O 48%, Cr 30%, F 22%; turns CrO₂ groups"}, {"frequency_cm-1": 358, "symmetry": "Au", "allowed_in": "infrared", "gruneisen_parameter": 0.14, "slope_cm-1_per_GPa": 2.6, "kinetic_energy_and_motion": "O 45%, F 38%, Cr 17%; turns CrO₂ groups"}, {"frequency_cm-1": 359, "symmetry": "Bu", "allowed_in": "infrared", "gruneisen_parameter": 0.3, "slope_cm-1_per_GPa": 5.6, "kinetic_energy_and_motion": "F 57%, O 28%"}, {"frequency_cm-1": 363, "symmetry": "Bg", "allowed_in": "Raman", "gruneisen_parameter": 0.18, "slope_cm-1_per_GPa": 3.3, "kinetic_energy_and_motion": "O 48%, F 34%, Cr 19%; turns CrO₂ groups"}, {"frequency_cm-1": 408, "symmetry": "Ag", "allowed_in": "Raman", "gruneisen_parameter": 0.17, "slope_cm-1_per_GPa": 3.5, "kinetic_energy_and_motion": "F 83%, O 15%"}, {"frequency_cm-1": 412, "symmetry": "Bg", "allowed_in": "Raman", "gruneisen_parameter": 0.18, "slope_cm-1_per_GPa": 3.9, "kinetic_energy_and_motion": "F 84%"}, {"frequency_cm-1": 450, "symmetry": "Ag", "allowed_in": "Raman", "gruneisen_parameter": 0.07, "slope_cm-1_per_GPa": 1.5, "kinetic_energy_and_motion": "O 68%, F 22%; bends CrO₂ groups"}, {"frequency_cm-1": 456, "symmetry": "Au", "allowed_in": "infrared", "gruneisen_parameter": 0.12, "slope_cm-1_per_GPa": 2.9, "kinetic_energy_and_motion": "O 75%; bends CrO₂ groups"}, {"frequency_cm-1": 465, "symmetry": "Bu", "allowed_in": "infrared", "gruneisen_parameter": 0.13, "slope_cm-1_per_GPa": 3.2, "kinetic_energy_and_motion": "O 75%; bends CrO₂ groups"}, {"frequency_cm-1": 468, "symmetry": "Bg", "allowed_in": "Raman", "gruneisen_parameter": 0.15, "slope_cm-1_per_GPa": 3.5, "kinetic_energy_and_motion": "O 71%, F 15%; bends CrO₂ groups"}, {"frequency_cm-1": 584, "symmetry": "Ag", "allowed_in": "Raman", "gruneisen_parameter": -0.11, "slope_cm-1_per_GPa": -3.4, "kinetic_energy_and_motion": "F 73%, Cr 17%; stretches Cr–F"}, {"frequency_cm-1": 587, "symmetry": "Bu", "allowed_in": "infrared", "gruneisen_parameter": -0.17, "slope_cm-1_per_GPa": -5.2, "kinetic_energy_and_motion": "F 72%, Cr 24%; stretches Cr–F"}, {"frequency_cm-1": 591, "symmetry": "Bg", "allowed_in": "Raman", "gruneisen_parameter": -0.06, "slope_cm-1_per_GPa": -2.0, "kinetic_energy_and_motion": "F 77%, Cr 17%; stretches Cr–F"}, {"frequency_cm-1": 601, "symmetry": "Au", "allowed_in": "infrared", "gruneisen_parameter": -0.12, "slope_cm-1_per_GPa": -3.9, "kinetic_energy_and_motion": "F 80%; stretches Cr–F"}, {"frequency_cm-1": 649, "symmetry": "Ag", "allowed_in": "Raman", "gruneisen_parameter": -0.24, "slope_cm-1_per_GPa": -7.9, "kinetic_energy_and_motion": "F 65%, Cr 33%; stretches Cr–F"}, {"frequency_cm-1": 654, "symmetry": "Bu", "allowed_in": "infrared", "gruneisen_parameter": -0.17, "slope_cm-1_per_GPa": -5.7, "kinetic_energy_and_motion": "F 72%, Cr 26%; stretches Cr–F"}, {"frequency_cm-1": 672, "symmetry": "Au", "allowed_in": "infrared", "gruneisen_parameter": -0.21, "slope_cm-1_per_GPa": -7.2, "kinetic_energy_and_motion": "F 58%, Cr 40%; stretches Cr–F"}, {"frequency_cm-1": 698, "symmetry": "Bg", "allowed_in": "Raman", "gruneisen_parameter": -0.11, "slope_cm-1_per_GPa": -4.0, "kinetic_energy_and_motion": "F 67%, Cr 33%; stretches Cr–F"}, {"frequency_cm-1": 1066, "symmetry": "Bu", "allowed_in": "infrared", "gruneisen_parameter": 0.0, "slope_cm-1_per_GPa": 0.0, "kinetic_energy_and_motion": "O 75%, Cr 24%; stretches Cr–O"}, {"frequency_cm-1": 1069, "symmetry": "Ag", "allowed_in": "Raman", "gruneisen_parameter": 0.0, "slope_cm-1_per_GPa": 0.2, "kinetic_energy_and_motion": "O 72%, Cr 28%; stretches Cr–O antisymmetrically"}, {"frequency_cm-1": 1072, "symmetry": "Bg", "allowed_in": "Raman", "gruneisen_parameter": -0.01, "slope_cm-1_per_GPa": -0.3, "kinetic_energy_and_motion": "O 73%, Cr 27%; stretches Cr–O"}, {"frequency_cm-1": 1074, "symmetry": "Au", "allowed_in": "infrared", "gruneisen_parameter": 0.0, "slope_cm-1_per_GPa": 0.1, "kinetic_energy_and_motion": "O 74%, Cr 26%; stretches Cr–O"}, {"frequency_cm-1": 1080, "symmetry": "Bu", "allowed_in": "infrared", "gruneisen_parameter": -0.01, "slope_cm-1_per_GPa": -0.5, "kinetic_energy_and_motion": "O 76%, Cr 24%; stretches Cr–O"}, {"frequency_cm-1": 1085, "symmetry": "Au", "allowed_in": "infrared", "gruneisen_parameter": 0.0, "slope_cm-1_per_GPa": -0.2, "kinetic_energy_and_motion": "O 77%, Cr 23%; stretches Cr–O"}, {"frequency_cm-1": 1088, "symmetry": "Bg", "allowed_in": "Raman", "gruneisen_parameter": 0.01, "slope_cm-1_per_GPa": 0.8, "kinetic_energy_and_motion": "O 78%, Cr 22%; stretches Cr–O"}, {"frequency_cm-1": 1091, "symmetry": "Ag", "allowed_in": "Raman", "gruneisen_parameter": 0.01, "slope_cm-1_per_GPa": 0.6, "kinetic_energy_and_motion": "O 79%, Cr 21%; stretches Cr–O symmetrically"}], "bulk_modulus_GPa": 19, "percent_change_of_axes_for_1_percent_of_volume": {"a": 0.49, "b": 0.42, "c": 0.09}}, "structure": {"cell": {"a": 5.717, "b": 4.853, "c": 8.823, "beta": 93.06}, "sites": [["Cr", "4e", 0.1924, 0.0574, 0.3749], ["O", "4e", 0.305, 0.1755, 0.9409], ["O", "4e", 0.3969, 0.6126, 0.8134], ["F", "4e", 0.0457, 0.1759, 0.2056], ["F", "4e", 0.1527, 0.6398, 0.0474]], "relaxed_in": "r²SCAN+rVV10", "starting_structure": "a measured one from the Crystallography Open Database"}, "ground_state": {"method": "r²SCAN+rVV10", "program": "dft", "energy_above_hull_meV_per_atom": 115, "magnetic_order": "none"}, "notes_on_the_results": {"notes": ["A separate calculation of its harmonic spectrum, by frozen waves, found no imaginary mode at its own wavevectors.", "The remaining notes are on the crystal's structure and ground state.", "Started from a learned potential's guess instead, DFT relaxes the crystal into another form, with space group P2_1/c and 13.88 Å³ per atom, which is 10 meV per atom lower, and which the energy above the hull doesn't count."]}, "run_times": {"this_property": ["r²SCAN+rVV10 relaxation in a fixed cell, 7 runs (20 atoms, 168 k-points): from 12 s (2 steps) to 30 s (6 steps) on 16 vCPUs (AMD EPYC), summing to 2.5 min.", "r²SCAN+rVV10 finite-difference Γ-point phonons with their ground state, 3 runs (20 atoms, 64 k-points): 2.5 to 4.6 min each on 16 vCPUs (AMD EPYC), summing to 9.8 min.", "Together these used 3.3 vCPU-hours."]}}